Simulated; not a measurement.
{"formula": "Ba3ZnNb2O9", "space_group": "P-3m1", "property": "point defect", "of": {"defect": "interstitial H"}, "method": {"name": "r²SCAN supercell at one k-point, searched from several starting structures in PBEsol, corrected for its size, and set against HSE06's band edges", "program": "VASP 6.6.1, with our DFT code for the band edges and the permittivity, and pydefect 0.10.1 for the correction"}, "notes": ["Charges from +1 to −1 were calculated, in a supercell of 90 atoms whose images lie 10.0 Å apart. There, at one mean-value k-point, away from Γ, VASP relaxed twelve defect structures with PBEsol, and then, with r²SCAN, the best at each charge that the defect held. A relaxation stops, often at its first step in the second functional, once it is predicted to gain under 4 meV more in the first or 8 meV in the second, and that gain is counted. One that runs out of steps may have up to 50 meV left. The size correction (after Kumagai and Oba) uses a static permittivity of 36 to 60 by axis.", "The remaining notes are on the crystal's structure and ground state.", "In a wide-gap oxide of Ti, V, Nb, Ta, Mo or W, the gap in r²SCAN is typically 0 to 15% below the measured edge of absorption, by our tests."], "caution": "Some of these results are doubtful; see the notes after them.", "values": {"host_band_gap_eV": 4.35, "stable_charges": [1, 0, -1], "transition_levels": [{"charges": "+1/0", "above_valence_band_eV": 3.89, "below_conduction_band_eV": 0.46, "kind": "electron localised at the defect"}, {"charges": "0/-1", "above_valence_band_eV": null, "below_conduction_band_eV": null}], "formation_energy_with_fermi_level_at_valence_band_top_eV": {"+1": -1.75, "0": 2.13, "-1": 6.44}, "formation_energy_with_fermi_level_in_mid_gap_eV": 0.42, "growth_for_these_energies": {"favours_the_defect": "most", "chemical_potentials_from_elements_at_0_K_eV": {"H": -0.71}, "in_equilibrium_with": ["H₂ gas at 1000 K and 1 bar"]}, "unpaired_electrons": {"+1": 0, "0": 1, "-1": 0}, "capture_of_a_carrier": {"charge_before": 0, "captures": "hole", "zero_phonon_line_eV": 3.89, "relaxation_energy_eV": 0.82, "mean_phonon_energy_meV": 77, "huang_rhys_factor": 10.6, "classical_barrier_to_nonradiative_capture_eV": 2.88, "emission_peak_if_radiative_eV": 3.07, "emission_width_at_300_K_eV": 0.62}}, "structure": {"cell": {"a": 5.789, "c": 7.11}, "sites": [["Ba", "1a", 0, 0, 0], ["Ba", "2d", "1/3", "2/3", 0.3352], ["Zn", "1b", 0, 0, 0.5], ["Nb", "2d", "1/3", "2/3", 0.8227], ["O", "3e", 0.5, 0, 0], ["O", "6i", 0.1722, 0.8278, 0.6757]], "relaxed_in": "r²SCAN", "starting_structure": "a calculated one from the Materials Project"}, "ground_state": {"method": "r²SCAN", "program": "our DFT code", "energy_above_hull_meV_per_atom": 0, "magnetic_order": "none"}, "notes_on_the_results": {"notes": ["Aligned by the mean electrostatic potential, HSE06's valence-band top lies 0.75 eV below r²SCAN's, and its conduction-band bottom 0.31 eV above r²SCAN's, whose gap is 3.29 eV with the supercell's settings. Unless it is said below, a deep level stays put while those edges move, so its depth changes by that edge's shift.", "At the level (+1/0) the electron is localised on a single Nb (one with 6 O neighbours). Its energy is taken from the orbital that it fills, in the distorted cell with that orbital empty, since r²SCAN would spread it out, and moves with the conduction-band bottom from r²SCAN to HSE06. The level (0/−1) isn't settled, since if the localised electron comes out too deep, it comes out too near the conduction band. The crossing (+1/−1) doesn't depend on that, and lies 4.09 eV above the valence-band top.", "At a charge of +1, it has 1 O at 0.99 Å. At a charge of −1, it has 1 Nb at 1.73 Å, 2 O at 1.99 Å and 2 Ba at 2.38 to 2.45 Å. At a charge of 0 the defect has the localised electron. 66% of its orbital is on one Nb, with 7% on one O nearby. The Nb's 6 bonds to O, of 1.93 to 2.17 Å, change by between −0.02 and +0.11 Å.", "At a charge of 0 the defect can capture a hole from the valence-band top, which frees 3.89 eV. The atoms then move, by 1.6 amu^½ Å in mass-weighted distance, and give 0.82 eV to phonons, so the emission peaks at 3.07 eV. Of that relaxation, 0.31 eV is the correction for the cell's size, mostly for the ions' polarisation beyond it. The motion and its forces are only those within the cell. By the forces that set off that motion, the phonons' mean energy is 77 meV, and so the Huang–Rhys factor is 11. That makes the band 0.59 eV wide at half its height in the cold, and 0.62 eV at 300 K. The two states' parabolas cross 2.9 eV up, which is the classical barrier to capture without light. Any error in HSE06's gap passes into these energies. Stiff modes rule the phonons' mean energy, so the Huang–Rhys factor is a lower bound. The hole is taken from its band's edge, though by this method it first traps itself in this crystal, by 0.48 eV, which would lower the zero-phonon line by as much. In our tests in GaN, this method's emission peaks were 0.15 to 0.9 eV too low.", "By this method an electron also traps itself in the perfect crystal, by 0.17 eV, so no more than the rest of its depth binds it to the defect.", "These numbers aren't settled, and are only for information. Counted from the valence-band top, the runs put the level (0/−1) at 4.30 eV.", "H₂ is taken as no richer than at 1000 K and 1 bar, and all else is at 0 K. Steam and hydrogen's other gaseous compounds are counted only as solids at 0 K, so in a crystal that hydrogen reduces easily the true formation energy is higher. With the Fermi level less than 1.75 eV above the valence-band top its energy is below zero, so it would form until it had pushed the Fermi level back.", "The charge 0 is stable by only 0.21 eV, which is within this method's error, so it may not be stable at all. Only its likeliest places were calculated, so a lower one may have been missed. Only the nearest neighbours are listed, so longer bonds may be left out. In such a compound of Nb, HSE06's gap may be too wide as well as too narrow, and the levels' depths err with it. The edges' error also passes into the formation energies of charged states, and of those with a shallow or localised carrier."], "on_the_method": {"known_error": "This sort of defect wasn't checked systematically, but donors' levels deeper than 0.1 eV were 0.4 eV from measured ones on average, and anion vacancies' 0.6 eV; formation energies were 0.5 eV off for Schottky and Frenkel pairs, nearly all in halides, and a like calculation of neutral oxygen vacancies was 0.8 eV off."}}, "run_times": {"this_property": ["Our DFT code, r²SCAN single point (15 atoms, 4×4×4 k-mesh): 7 s on 4 vCPUs (AMD EPYC).", "Our DFT code, HSE06 single point with band energies (15 atoms, 36 k-points, bands at 2 k-points): 39 s on 16 vCPUs (AMD EPYC).", "Our DFT code, r²SCAN single point with band energies (15 atoms, 100 k-points, bands at 4 k-points): 12 s on 4 vCPUs (AMD EPYC).", "Our DFT code, r²SCAN DFPT Γ-point phonons, permittivity and Born charges with their ground state (15 atoms, 4×4×4 k-mesh, further k-points of its own for the field's response): 24 s on 16 vCPUs (AMD EPYC).", "pydefect, finite-size charge corrections, 15 runs: 2 to 3 s each on 4 vCPUs, summing to 38 s.", "Its runs, timed or not, include those on the perfect crystal, and any on an element, but not those behind its hull of competing phases."]}}